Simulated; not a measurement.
{"title": "The resistivity that dilute N adds to Al3Nb", "method": "Plane-wave PAW DFT in our DFT code, at 570 eV with a Fermi–Dirac smearing of 0.1 eV. In a small cell of 64 sites, r²SCAN relaxed each defect from one or more shaken starts with no symmetry, and the lowest end was searched for lower electronic and magnetic states in each functional but LAK, which is run without spin, and only where r²SCAN finds no moment. A moment that gains under 0.01 eV is dropped. That form, and up to two within 0.2 eV of it, were then relaxed with their symmetry held in a large cell of 256 sites at the crystal's own lattice, which chose between them. The resistivity is that of a lone defect in the infinite metal, to all orders in the large cell's self-consistent potential (on 4×4×4 k-points), and is averaged over its equivalent sites and orientations. One at.% is one defect for each 100 of the crystal's atoms. The final runs, which give the resistivities, moments and energies (but for those of the next lowest ends), have a smearing of 0.03 eV instead, unless a doubt says otherwise. They start from the structures and moments that were found with 0.1 eV, and have no spin where there were no moments. PBEsol, RPBE and LAK take the same structure, scaled to their own volume of the crystal. It's the cold, dilute limit, with no phonons, clusters or Kondo effect, and with no spin–orbit coupling unless that is named.", "our tests": "In our r²SCAN tests on about ten symmetric defects in six good metals, a denser mesh or a smearing of 0.04 eV changed the resistivity by at most 2%, and a cell of half the size by at most 4% (or 5% for one very weak scatterer). On 28 impurities' places, about twice as many fresh starts of the same kinds found nothing lower by more than about 0.01 eV, but other kinds of start often did. The functionals' spread is no bound on the error. In the cases that have a smearing of 0.03 eV and a denser mesh, one or three fewer divisions changed about 1,000 resistivities with no moment by a median 0.1%, and none by over 10%. Of those with a moment, they changed 2 of 164 in compounds by over 10%, and 8 of 57 in elements. In nonmagnetic hosts they changed the cells' moments by a median 6%, and about one in six by over 20%. The lab check had a smearing of 0.1 eV. Every guest between the sites also had a separate search, which began with it in a host atom's place. That found a lower form for about one in twelve, all in compounds, and their records give that form or tell of it. About half of all the guests between the sites also had a wider search in VASP, which led to a form lower than ours for about 4% of them, so some of the rest probably have one too. Where H, B, C, N, O, F, P, S, Cl or Ar stands for a host atom, it was also searched from farther off that site. That found a lower form or pair at about one site in five, as their records say. Other guests had that search only in a few roomy hosts. About 600 of the searched sites also had a wider search in VASP, which led to a still lower form or pair at about 4% of them, so some of the rest probably have one too.", "lab check": "This method passed its lab check on elemental metals. The main method differed from the measured residual resistivities of 67 solutes and vacancies, in 12 elemental metals, by 30% on average, where our limit for passing is 35%. The 6 vacancies were off by a factor of 1.6 on average (5 too high), and the 12 solutes in cobalt by a factor of 1.6 on average (11 too low). The worst was a magnetic solute, too low by a factor of 4.9 in r²SCAN, but within a quarter in three other functionals. The main method differed from 6 less certain values, among them Ru's only two, by a factor of 2.3 on average. We found no measurement for Rh, Ir or a compound.", "host": {"formula": "Al3Nb", "structure": "D022", "space group": "I4/mmm (139)", "a, b and c in r²SCAN, Å": [3.835, 3.835, 8.579]}, "defects": [{"defect": "N between the sites", "the added resistivity in the dilute limit, in µΩ·cm per at.%, as a mean over directions": {"r²SCAN": 104.0, "PBEsol": 95.1, "RPBE": 88.7, "LAK": 99.1}, "the methods' range, as % of their mean": 16, "that resistivity along each axis, in r²SCAN": {"a": 18.5, "c": 275.0}, "that resistivity from the small cell, in r²SCAN": {"relaxed": 99.9}, "the relaxed defect, in r²SCAN": {"nearest atoms' distances from it, Å (and those of their sites in the perfect crystal)": ["4 Al at 1.96 (1.92)", "1 Al at 2.12 (2.25)", "1 Nb at 2.17 (2.04)"], "largest move of a host atom, Å": 0.13, "swelling of the crystal at a fixed number of sites, Å³, from the stress": 6.1, "Bader charge, e": -2.76, "host atoms' median Bader charges, e": {"Nb": -0.59}}, "search": {"starts": 6, "of which ended in this form": 4, "next lowest ends, in r²SCAN": [{"eV higher, in the small cell": 0.29, "nearest atoms": {"Al": 3, "Nb": 2}, "shortest distance, Å": 1.83}]}, "doubts": ["Some of these results are doubtful; see the notes after them."], "notes_on_the_results": {"doubts": ["Defects add very much in this crystal, as they do in semimetals. The value is only the slope at vanishing concentration, with the pure, cold crystal's Fermi level. A whole at.% would shift and blur the bands, and may add far less, as it may at room temperature."]}}, {"defect": "N bound to a vacancy on the Al site 2b", "the added resistivity in the dilute limit, in µΩ·cm per at.%, as a mean over directions": {"r²SCAN": 45.6, "PBEsol": 47.5, "RPBE": 48.5, "LAK": 46.4}, "the methods' range, as % of their mean": 6, "that resistivity along each axis, in r²SCAN": {"a": 49.8, "c": 37.0}, "that resistivity from the small cell, in r²SCAN": {"relaxed": 38.3, "with the host's atoms left on their sites": 50.4}, "the relaxed defect, in r²SCAN": {"nearest atoms' distances from it, Å (and those of their sites in the perfect crystal)": ["1 Al at 1.98 (1.91)", "2 Nb at 2.00 (1.92)", "2 Al at 2.12 (2.14)"], "largest move of a host atom, Å": 0.1, "distance from the site's middle, Å": 1.93, "swelling of the crystal at a fixed number of sites, Å³, from the stress": 2.7, "Bader charge, e": -2.23, "host atoms' median Bader charges, e": {"Nb": -0.59}}, "search": {"starts": 6, "of which ended in this form": 5, "next lowest ends, in r²SCAN": [{"eV higher, in the small cell": 1.32, "nearest atoms": {"Al": 1, "Nb": 2}, "shortest distance, Å": 1.91}]}, "doubts": ["Some of these results are doubtful; see the notes after them."], "notes_on_the_results": {"doubts": ["Defects add very much in this crystal, as they do in semimetals. The value is only the slope at vanishing concentration, with the pure, cold crystal's Fermi level. A whole at.% would shift and blur the bands, and may add far less, as it may at room temperature.", "The small cell's value is 16% lower, so the large one's may not have converged."]}}, {"defect": "N bound to a vacancy on the Al site 4d", "the added resistivity in the dilute limit, in µΩ·cm per at.%, as a mean over directions": {"r²SCAN": 230.0, "PBEsol": 232.0, "RPBE": 247.0, "LAK": 237.0}, "the methods' range, as % of their mean": 7, "that resistivity along each axis, in r²SCAN": {"a": 254.0, "c": 180.0}, "that resistivity from the small cell, in r²SCAN": {"relaxed": 212.0, "with the host's atoms left on their sites": 197.0}, "the relaxed defect, in r²SCAN": {"nearest atoms' distances from it, Å (and those of their sites in the perfect crystal)": ["2 Al at 1.91 (1.92)", "1 Al at 2.05 (2.02)", "2 Nb at 2.07 (1.92)"], "largest move of a host atom, Å": 0.22, "distance from the site's middle, Å": 2.27, "swelling of the crystal at a fixed number of sites, Å³, from the stress": 3.7, "Bader charge, e": -2.35, "host atoms' median Bader charges, e": {"Nb": -0.59}}, "search": {"starts": 10, "of which ended in this form": 1, "next lowest ends, in r²SCAN": [{"eV higher, in the small cell": 1.26, "nearest atoms": {"Al": 3, "Nb": 2}, "shortest distance, Å": 1.88}, {"eV higher, in the small cell": 1.27, "nearest atoms": {"Al": 3}, "shortest distance, Å": 1.91}, {"eV higher, in the small cell": 3.06, "nearest atoms": {"Al": 1, "Nb": 3}, "shortest distance, Å": 1.8}]}, "doubts": ["Some of these results are doubtful; see the notes after them."], "notes_on_the_results": {"doubts": ["Defects add very much in this crystal, as they do in semimetals. The value is only the slope at vanishing concentration, with the pure, cold crystal's Fermi level. A whole at.% would shift and blur the bands, and may add far less, as it may at room temperature."]}}, {"defect": "N bound to a vacancy on the Nb site", "the added resistivity in the dilute limit, in µΩ·cm per at.%, as a mean over directions": {"r²SCAN": 134.0, "PBEsol": 127.0, "RPBE": 138.0, "LAK": 154.0}, "the methods' range, as % of their mean": 20, "that resistivity along each axis, in r²SCAN": {"a": 159.0, "c": 83.1}, "that resistivity from the small cell, in r²SCAN": {"relaxed": 135.0, "with the host's atoms left on their sites": 147.0}, "the relaxed defect, in r²SCAN": {"nearest atoms' distances from it, Å (and those of their sites in the perfect crystal)": ["4 Al at 1.94 (1.95)", "1 Al at 2.35 (2.51)"], "largest move of a host atom, Å": 0.16, "distance from the site's middle, Å": 1.78, "swelling of the crystal at a fixed number of sites, Å³, from the stress": -0.4, "Bader charge, e": -2.73, "host atoms' median Bader charges, e": {"Nb": -0.59}}, "search": {"starts": 10, "of which ended in this form": 1, "next lowest ends, in r²SCAN": [{"eV higher, in the small cell": 0.23, "nearest atoms": {"Al": 5}, "shortest distance, Å": 1.99}, {"eV higher, in the small cell": 0.57, "nearest atoms": {"Al": 3}, "shortest distance, Å": 1.84}, {"eV higher, in the small cell": 1.42, "nearest atoms": {"Al": 5}, "shortest distance, Å": 1.88}]}, "doubts": ["Some of these results are doubtful; see the notes after them."], "notes_on_the_results": {"doubts": ["Defects add very much in this crystal, as they do in semimetals. The value is only the slope at vanishing concentration, with the pure, cold crystal's Fermi level. A whole at.% would shift and blur the bands, and may add far less, as it may at room temperature."]}}], "where it sits": {"about": "Each place's energy over the lowest one's, in eV, with any host atom that it replaces returned to the crystal. Vibrations are left out, and this doesn't say how much dissolves. The energies depend on the host's chemical potentials, and are given at the two outer bounds, where one of its own point defects costs nothing. A compound that forms a second phase first can stop an eV or more short of either. A functional is left out if those defects lack it, or if in it they would form by themselves. A place that is lowest at both bounds is lowest at any composition, and otherwise these don't settle it.", "at the bound that is rich in Al": {"between the sites": {"r²SCAN": 1.28, "PBEsol": 1.13, "RPBE": 1.17}, "bound to a vacancy on the Al site 2b": {"r²SCAN": 2.66, "PBEsol": 2.4, "RPBE": 2.21}, "bound to a vacancy on the Al site 4d": {"r²SCAN": 3.11, "PBEsol": 2.83, "RPBE": 2.67}, "bound to a vacancy on the Nb site": {"r²SCAN": 0.0, "PBEsol": 0.0, "RPBE": 0.0}}, "at the bound that is rich in Nb": {"between the sites": {"r²SCAN": 0.0, "PBEsol": 0.0, "RPBE": 0.0}, "bound to a vacancy on the Al site 2b": {"r²SCAN": 0.31, "PBEsol": 0.28, "RPBE": 0.12}, "bound to a vacancy on the Al site 4d": {"r²SCAN": 0.76, "PBEsol": 0.72, "RPBE": 0.58}, "bound to a vacancy on the Nb site": {"r²SCAN": 1.9, "PBEsol": 1.84, "RPBE": 1.59}}, "halfway between those": {"between the sites": {"r²SCAN": 0.0, "PBEsol": 0.0, "RPBE": 0.0}, "bound to a vacancy on the Al site 2b": {"r²SCAN": 0.84, "PBEsol": 0.78, "RPBE": 0.58}, "bound to a vacancy on the Al site 4d": {"r²SCAN": 1.3, "PBEsol": 1.21, "RPBE": 1.04}, "bound to a vacancy on the Nb site": {"r²SCAN": 0.31, "PBEsol": 0.36, "RPBE": 0.21}}}, "series": ["The resistivity of N between the sites in conductors for wiring (those whose own defects typically add over 60 µΩ·cm per at.%)", "The resistivity of foreign atoms between the sites of Al3Nb", "The resistivity of N in place of an atom in conductors for wiring (those whose own defects typically add over 60 µΩ·cm per at.%)", "The resistivity of foreign atoms on the Al site 2b of Al3Nb", "The resistivity of foreign atoms on the Al site 4d of Al3Nb", "The resistivity of foreign atoms on the Nb site of Al3Nb"], "structures, in r²SCAN": {"crystal": {"primitive vectors, Å": [[-3.8346, 0.0, 0.0], [0.0, 3.8346, 0.0], [1.9173, -1.9173, -4.2896]], "atoms, Å": ["Al -1.9173 1.9173 0", "Al 0 1.9173 -2.1448", "Al -1.9173 0 -2.1448", "Nb 0 0 0"], "supercell, in primitive vectors": [[2, 2, 4], [-1, -5, -2], [3, -1, -2]]}, "N between the sites": {"place in the crystal, Å": [0.0, 0.0, -2.035], "nearest atoms, from there": ["N 0 0 0", "Al 0 -1.959 -0.15", "Al 0 1.959 -0.15", "Al -1.959 0 -0.15", "Al 1.959 0 -0.15", "Al 0 0 -2.122", "Nb 0 0 2.168", "Al -1.927 -1.927 2.091", "Al -1.927 1.927 2.091", "Al 1.927 -1.927 2.091", "Al 1.927 1.927 2.091", "Nb -1.937 1.937 -2.276", "Nb -1.937 -1.937 -2.276", "Nb 1.937 1.937 -2.276", "Nb 1.937 -1.937 -2.276", "Al -1.928 -3.831 -0.111", "Al -1.928 3.831 -0.111", "Al -3.831 -1.928 -0.111", "Al -3.831 1.928 -0.111", "Al 3.831 -1.928 -0.111", "Al 1.928 -3.831 -0.111", "Al 1.928 3.831 -0.111", "Al 3.831 1.928 -0.111", "Nb 0 -3.823 2.028", "Nb 0 3.823 2.028", "Nb -3.823 0 2.028", "Nb 3.823 0 2.028"]}, "N bound to a vacancy on the Al site 2b": {"place in the crystal, Å": [-1.917, 1.917, 0.0], "nearest atoms, from there": ["N 0 -1.928 0", "Nb -1.965 1.949 0", "Nb 1.965 1.949 0", "Al 0 1.871 2.055", "Al 0 1.871 -2.055", "Nb 2.001 -1.948 0", "Nb -2.001 -1.948 0", "Al 0 -1.847 -2.114", "Al 0 -1.847 2.114", "Al 1.962 0.023 -2.112", "Al -1.962 0.023 2.112", "Al -1.962 0.023 -2.112", "Al 1.962 0.023 2.112", "Al 0 3.794 0", "Al -3.845 0.033 0", "Al 3.845 0.033 0", "Al 0 -3.91 0", "Nb 0 -0.013 -4.242", "Nb 0 -0.013 4.242", "Al -1.911 3.827 -2.135", "Al -1.911 3.827 2.135", "Al 1.911 3.827 -2.135", "Al 1.911 3.827 2.135", "Al -3.85 1.934 -2.138", "Al -3.85 1.934 2.138", "Al 3.85 1.934 2.138", "Al 3.85 1.934 -2.138"]}, "N bound to a vacancy on the Al site 4d": {"place in the crystal, Å": [0.0, 1.917, -2.145], "nearest atoms, from there": ["N 0 0 -2.274", "Al -1.918 -1.866 0.02", "Al -1.918 1.866 0.02", "Al 1.918 1.866 0.02", "Al 1.918 -1.866 0.02", "Al 0 1.883 -1.931", "Al 0 -1.883 -1.931", "Al -1.878 0 2.063", "Al 1.878 0 2.063", "Nb 0 -1.947 2.155", "Nb 0 1.947 2.155", "Nb -2.065 0 -2.197", "Nb 2.065 0 -2.197", "Al 0 -3.818 0.021", "Al 0 3.818 0.021", "Al -3.857 0 -0.004", "Al 3.857 0 -0.004", "Al 0 0 4.262", "Al 0 0 -4.329", "Nb -1.915 3.818 -2.146", "Nb -1.915 -3.818 -2.146", "Nb 1.915 3.818 -2.146", "Nb 1.915 -3.818 -2.146"]}, "N bound to a vacancy on the Nb site": {"place in the crystal, Å": [0.0, 0.0, 0.0], "nearest atoms, from there": ["N 0 0 1.783", "Al -1.86 -1.86 -0.052", "Al -1.86 1.86 -0.052", "Al 1.86 -1.86 -0.052", "Al 1.86 1.86 -0.052", "Al -1.911 0 2.133", "Al 0 1.911 2.133", "Al 1.911 0 2.133", "Al 0 -1.911 2.133", "Al 0 -1.938 -2.16", "Al 0 1.938 -2.16", "Al -1.938 0 -2.16", "Al 1.938 0 -2.16", "Nb 0 -3.82 -0.004", "Nb 0 3.82 -0.004", "Nb -3.82 0 -0.004", "Nb 3.82 0 -0.004", "Al 0 0 4.129", "Al 0 0 -4.234", "Al -1.919 -3.815 2.132", "Al -1.919 3.815 2.132", "Al -3.815 1.919 2.132", "Al 3.815 1.919 2.132", "Al -3.815 -1.919 2.132", "Al 1.919 3.815 2.132", "Al 3.815 -1.919 2.132", "Al 1.919 -3.815 2.132"]}}, "run_times": ["r²SCAN relaxation of the perfect crystal in our DFT code (4 atoms): 12 s on 8 vCPUs (AMD EPYC).", "r²SCAN relaxations from several starts, without symmetry, in our DFT code, 4 runs (64 to 65 atoms): 550 to 1,824 s each on 16 vCPUs (AMD EPYC, Intel Xeon).", "r²SCAN search for lower electronic states in our DFT code, 4 runs (64 to 65 atoms): 295 to 375 s each on 16 vCPUs (Intel Xeon, Intel Xeon 6975P-C).", "PBEsol stresses of the perfect crystal, for its volume, in our DFT code (4 atoms): 12 s on 8 vCPUs (AMD EPYC).", "PBEsol search for lower electronic states in our DFT code, 4 runs (64 to 65 atoms): 77 to 114 s each on 16 vCPUs (AMD EPYC, Intel Xeon 6975P-C).", "RPBE stresses of the perfect crystal, for its volume, in our DFT code (4 atoms): 12 s on 8 vCPUs (AMD EPYC).", "RPBE search for lower electronic states in our DFT code, 4 runs (64 to 65 atoms): 91 to 168 s each on 16 vCPUs (AMD EPYC, Intel Xeon, Intel Xeon 6975P-C).", "r²SCAN relaxation in our DFT code, 4 runs (256 to 257 atoms): 278 to 1,089 s each on 16 vCPUs (AMD EPYC, Intel Xeon).", "r²SCAN residual resistivity in our DFT code, 15 runs (64 to 257 atoms): 10 to 44 s each on one H100.", "r²SCAN single point on the perfect supercell in our DFT code, 2 runs (64 to 256 atoms): 6 to 33 s each on 16 vCPUs (AMD EPYC).", "r²SCAN single point on the perfect supercell in our DFT code (256 atoms): 9 s on one H100.", "PBEsol residual resistivity in our DFT code, 8 runs (256 to 257 atoms): 26 to 46 s each on one H100.", "PBEsol single point on the perfect supercell in our DFT code (256 atoms): 26 s on 16 vCPUs (AMD EPYC).", "PBEsol single point on the perfect supercell in our DFT code (256 atoms): 9 s on one H100.", "RPBE residual resistivity in our DFT code, 8 runs (256 to 257 atoms): 25 to 39 s each on one H100.", "RPBE single point on the perfect supercell in our DFT code (256 atoms): 29 s on 16 vCPUs (AMD EPYC).", "RPBE single point on the perfect supercell in our DFT code (256 atoms): 9 s on one H100.", "LAK stresses of the perfect crystal, for its volume, in our DFT code (4 atoms): 38 s on 8 vCPUs (Intel Xeon).", "LAK residual resistivity in our DFT code, 8 runs (256 to 257 atoms): 30 to 45 s each on one H100.", "r²SCAN stresses of the perfect crystal, for its volume, in our DFT code (4 atoms): 24 s on 8 vCPUs (AMD EPYC)."]}